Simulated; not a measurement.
{"formula": "Y3Ag2Zn9", "space_group": "Immm", "property": "electric field gradients and quadrupole couplings", "method": {"name": "r²SCAN", "program": "dft", "known_error": "In our tests on 74 crystals, 83 quadrupole couplings of various elements lay typically 10% from the measured ones, and within 25% four times in five, though small ones can be far off."}, "notes": ["The gradients are for atoms at rest. Vzz is the tensor's principal value of largest size. A coupling is the size of eQVzz/h, for the isotope's tabulated quadrupole moment Q (Stone, IAEA, INDC(NDS)-0833, 2021). A site's number counts its element's sites in the structure's order."], "caution": "Some of these results are doubtful; see the notes after them.", "values": {"sites": {"Y1": {"Vzz_1e21_V_per_m2": -8.32, "asymmetry": 0.23}, "Y2": {"Vzz_1e21_V_per_m2": 3.28, "asymmetry": 0.41}, "Ag": {"Vzz_1e21_V_per_m2": -4.01, "asymmetry": 0.96}, "Zn1": {"Vzz_1e21_V_per_m2": 2.17, "asymmetry": 0.25, "Vzz_axis": "along b", "isotope": "67Zn", "quadrupole_coupling_size_MHz": 6.39, "highest_NQR_line_MHz": 1.89}, "Zn2": {"Vzz_1e21_V_per_m2": -2.97, "asymmetry": 0.63, "Vzz_axis": "along a", "isotope": "67Zn", "quadrupole_coupling_size_MHz": 8.76, "highest_NQR_line_MHz": 2.46}, "Zn3": {"Vzz_1e21_V_per_m2": 3.84, "asymmetry": 0.43, "Vzz_axis": "at 59° to its shortest bond (to Zn)", "isotope": "67Zn", "quadrupole_coupling_size_MHz": 11.3, "highest_NQR_line_MHz": 3.29}}}, "structure": {"cell": {"a": 4.381, "b": 8.708, "c": 13.153}, "sites": [["Y", "2a", 0, 0, 0], ["Y", "4i", 0, 0, 0.2939], ["Ag", "4h", 0, 0.1856, 0.5], ["Zn", "2d", 0.5, 0, 0.5], ["Zn", "8l", 0, 0.2817, 0.1376], ["Zn", "8l", 0, 0.3593, 0.3367]], "relaxed_in": "r²SCAN", "starting_structure": "a calculated one from the Alexandria database"}, "ground_state": {"method": "r²SCAN", "program": "dft", "energy_above_hull_meV_per_atom": 6, "magnetic_order": "none"}, "notes_on_the_results": {"notes": ["At Y1, Y2 and Ag, a coarser mesh of k-points may change the gradient by up to a quarter, or by 0.04 × 10²¹ V/m² where it is small.", "Where the asymmetry is near 1, Vzz's sign and axis say little."]}, "run_times": {"this_property": ["r²SCAN single point with electric field gradients, 2 runs (14 atoms): 15 s (400 k-points) and 28 s (768 k-points) on 16 vCPUs (AMD EPYC)."]}}